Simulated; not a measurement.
{"formula": "WO3", "space_group": "Pm-3m", "property": "electronic permittivity and Born charges", "method": {"name": "HSE06 perturbation theory, with the ions held, on the structure from r²SCAN", "program": "dft", "known_error": "In our tests of HSE06 on 19 crystals without moments, the electronic permittivity was typically 2% from the measured one, and at worst 35% too low."}, "notes": ["The indices and the reflectance, at normal incidence, hold well below the gap and above the vibrations, and the polarisability is by Clausius and Mossotti's relation.", "Tensors have x along a and y in the plane of a and b, and a Born tensor is that of the atom at its site's listed position, with a row for each direction of the field.", "The values leave out spin–orbit coupling.", "The remaining notes are on the crystal's structure and ground state.", "With spin–orbit coupling a gap in r²SCAN is usually too narrow, so it needn't be nearer the real one than the gap without."], "caution": "Some of these results are doubtful; see the notes after them.", "structure": {"cell": {"a": 3.796}, "sites": [["W", "1a", 0, 0, 0], ["O", "3d", 0.5, 0, 0]], "relaxed_in": "r²SCAN", "starting_structure": "a calculated one from the Materials Project"}, "values": {"electronic_permittivity": 6.75, "refractive_index": 2.6, "principal_refractive_indices": [2.599, 2.599, 2.599], "birefringence": 0.0, "reflectance_below_the_gap": 0.197, "electronic_polarisability_Å3_per_formula_unit": 8.59, "electronic_permittivity_tensor": [[6.75, 0, 0], [0, 6.75, 0], [0, 0, 6.75]], "born_charges_e": [{"site": "W", "mean": 12.52}, {"site": "O", "mean": -4.17, "tensor": [[-9.26, 0, 0], [0, -1.63, 0], [0, 0, -1.63]]}]}, "measured": ["Measured on WO3 (P21/c): electronic permittivity 5 (300 K).", "Measured on WO3 (P21/c): refractive index 2.3.", "Measured on WO3 (P21/c): refractive index 2.5 (single crystal, 298 K, mean of principal indices, modified Chaulnes method).", "Measured on WO3 (P21/c): size of the birefringence 0.42 (single crystal, 298 K, maximum birefringence, modified Chaulnes method)."], "ground_state": {"method": "r²SCAN", "program": "dft", "energy_above_hull_meV_per_atom": 45, "magnetic_order": "none"}, "notes_on_the_results": {"notes": ["Where the gap without exact exchange is narrow or closed, as it is here, HSE06's electronic permittivity can be far off.", "The structure's stability wasn't tested in HSE06. In r²SCAN a vibration at Γ is imaginary, at 306i cm⁻¹.", "The remaining notes are on the crystal's structure and ground state.", "The crystal lies 45 meV per atom above another structure of this formula, a measured one (COD 2106293) in space group P-1.", "At its size, the gap in r²SCAN is typically 20 to 40% too narrow, by our tests, and can be under half the real one."]}, "run_times": {"this_property": ["HSE06 single point (4 atoms, 5×5×5 k-mesh): 5 s on 16 vCPUs (AMD EPYC).", "HSE06 DFPT permittivity and Born charges with their ground state (4 atoms, 5×5×5 k-mesh, 10×10×10 k-mesh for the field's response in a reduced basis, 4×4×4 k-mesh for the exact exchange in that response): 83 s on 16 vCPUs (AMD EPYC).", "Together these used 23 vCPU-minutes."]}}